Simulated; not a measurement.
{"material": "A free film of monoclinic (P2₁/c) ZrO2 with (111) faces, 5 layers of cations thick, in a 1×2 cell, at its crystal's own lattice, bare", "series": ["A free film of monoclinic (P2₁/c) ZrO2 with (111) faces, 5 layers of cations thick, at its crystal's own lattice, bare. What changes is the cell, in which a larger one allows more reconstructions.", "A free film of a compound in the phase monoclinic (P2₁/c) with (111) faces, 5 layers of cations thick, in a 1×2 cell, at its crystal's own lattice, bare. What changes is the compound."], "method": "Plane-wave PAW DFT in VASP 6.6.1, with static nuclei and a 600 eV cutoff, on a neutral periodic film of Zr40O80 with 14 Å of vacuum and a dipole correction. It was cut from the crystal's r²SCAN+rVV10 structure (indexed on a cell of 5.130, 5.234 and 5.291 Å at 90.0°, 99.1° and 90.0°), with a face of 7.328 × 14.885 Å at 115.0°. Energies are on a 1×1 k-mesh that is shifted off Γ. Levels are on a 2×1 one with Γ, which can miss a band's edge, and so are HSE06's energies, as differences from r²SCAN+rVV10's. One-shot HSE06 is HSE06's energy and levels on r²SCAN+rVV10's orbitals, without self-consistency. There is no vibrational energy, substrate or electrode. The learned potential PET-MAD, with an electrostatic term of ours, relaxed 442 arrangements of a face on 1 cut between the layers of cations, with the inside held, and then 14 whole films. With its steps, r²SCAN+rVV10 relaxed 1 structure. No larger cell was searched, and no other phase unless the film fell into it. Every atom was free, with no symmetry. The other functionals' values are single points on that structure and on its crystal's. By our own marks, a film keeps its phase if at most a twentieth of its middle layers' bonds break, as few are new, and as vectors they lie within 0.42 Å of the crystal's on average. A bond that moves by over 1.2 Å counts as broken.", "known_errors": ["r²SCAN+rVV10's bare surface energies, as means over Wulff shapes, against 17 measured on oxides, nearly all by calorimetry on powders: 28% off on average (our mark is 25%), and 7 are too large in size; the changes between them are 79% off (mark 50%), and 37 of 49 go the right way. This missed our marks. The measurements disagree too: monoclinic ZrO2 has 3.45 J/m² by its heat of solution (Radha et al., 2009), and 1.93 by that of adsorbing water (Drazin and Castro, 2015).", "r²SCAN+rVV10's shifts of the outer atoms, against 18 from diffraction on TiO2, Al2O3, MgO and ZnO: 64% off on average (our mark is 40%), and 12 are too large in size; 16 of 18 have the right sign. This missed our marks.", "The crystals' ionisation energies in HSE06, one-shot or self-consistent, against 9 from photoemission on oxides and GaN: 7% off on average (our mark is 10%), and 3 are too large in size; the changes between them are 71% off (mark 50%), and 24 of 27 go the right way. This missed our marks.", "A search with twice the effort, from another seed, found a lower form, by over 0.02 J/m², in 0 of 40 bare films that keep their phase. The largest gain was 0.00 J/m², or 0% of their mean surface energy.", "The records give the forms so found, but a film with no such start may have missed as much.", "In PBEsol, Quantum ESPRESSO's energies for each area differ from VASP's by 1.1% on average, in 82 of our bare films.", "On average over the 319 of our bare ZrO2 films that had both, one-shot HSE06 differs from self-consistent HSE06 by 0.2% in the energy for each area, +0.05 eV (+0.6%) in the ionisation energy and +0.12 eV (+2.4%) in the gap."], "thickness_at_the_crystal's_density_nm": 1.42, "r²SCAN+rVV10_phase": "Of the 112 bonds that its middle has as cut, it has broken 0, and it has made 0 new. As vectors they lie 0.06 Å from the crystal's. The coordination there is 6.7. So it keeps its phase.", "energies": {"about": "The film's energy over that of its crystal, for the area of its two faces, so it's their mean.", "surface_energy_J_per_m2": {"r²SCAN+rVV10": 1.564, "r²SCAN": 1.34, "PBEsol": 1.282, "LDA": 1.518, "one-shot HSE06": 1.242, "spread_as_percent_of_the_main_value": 21}, "the_compound's_usual_phase": "monoclinic (P2₁/c)", "the_film's_energy_over_that_phase's_crystal_meV_per_cation": {"r²SCAN+rVV10": 482.2, "r²SCAN": 413.3, "PBEsol": 395.5, "LDA": 468.3, "one-shot HSE06": 383.0}}, "r²SCAN+rVV10_stress": {"about": "The film's stress beyond its crystal's, as the mean of its two faces. It's positive where a face would shrink, and x is along the cell's first axis.", "surface_stress_N_per_m": {"xx": 4.41, "yy": 1.79, "xy": -1.36}}, "levels_eV": {"the_top's_vacuum_over_the_bottom's": {"r²SCAN+rVV10": 0.0, "r²SCAN": 0.0, "PBEsol": 0.0, "LDA": 0.0}, "about_the_edges": "Against the vacuum beside each face. The film's own edges are its last filled and first empty levels, wherever in the film they lie. The crystal's edges are those of the bulk, placed by the mean potential at the middle layers' cations, so they leave out surface states and confinement.", "the_film's_own_edges": {"r²SCAN+rVV10": {"top": {"ionisation_energy": 7.11, "electron_affinity": 2.88}, "bottom": {"ionisation_energy": 7.11, "electron_affinity": 2.88}, "gap": 4.23}, "one-shot HSE06": {"top": {"ionisation_energy": 7.86, "electron_affinity": 2.43}, "bottom": {"ionisation_energy": 7.86, "electron_affinity": 2.43}, "gap": 5.42}}, "the_crystal's_edges": {"r²SCAN+rVV10": {"top": {"ionisation_energy": 7.2, "electron_affinity": 3.06}, "bottom": {"ionisation_energy": 7.2, "electron_affinity": 3.06}, "gap": 4.15}, "one-shot HSE06": {"top": {"ionisation_energy": 7.93, "electron_affinity": 2.62}, "bottom": {"ionisation_energy": 7.93, "electron_affinity": 2.62}, "gap": 5.31}}}, "r²SCAN+rVV10_structure": {"about": "Coordinations are Hoppe's effective ones, with their weighted bond lengths. An anion's charge is Bader's, with its hydrogens'. A face's anions are those down to 1.2 Å under its outer layer of cations.", "space_group_within_0.05_A": "P-1", "its_cut_leaves_two_like_faces": true, "the_crystal": {"coordination": 6.7, "bond_A": 2.143, "bader_charge_e": 2.67, "anions": ["8 O on 3 cations at 2.10 Å, -1.31 e", "8 O on 4 cations at 2.21 Å, -1.36 e"]}, "layers_of_cations_from_the_top": {"coordination": [5.5, 6.7, 6.7, 6.7, 5.5], "bond_A": [2.115, 2.139, 2.14, 2.139, 2.115], "bader_charge_e": [2.63, 2.67, 2.67, 2.67, 2.63]}, "spacings_between_them_A": [2.832, 2.846, 2.846, 2.832], "their_changes_from_the_crystal's_percent": [-0.2, 0.3, 0.3, -0.2], "each_face's_anions_and_any_foreign_ones_inside": {"top": ["4 O on 2 cations at 2.01 Å, -1.26 e", "8 O on 3 cations at 2.16 Å, -1.34 e", "4 O on 4 cations at 2.22 Å, -1.35 e"], "bottom": ["4 O on 2 cations at 2.01 Å, -1.26 e", "8 O on 3 cations at 2.16 Å, -1.34 e", "4 O on 4 cations at 2.22 Å, -1.35 e"]}, "cell_A": [[7.328, 0.0, 0.0], [-6.299, 13.486, 0.0], [0.0, 0.0, 27.6]], "fractional_positions": {"O": "0.3349 0.1233 0.7456; 0.3349 0.6233 0.7456; 0.9774 0.1733 0.7361; 0.9774 0.6733 0.7361; 0.5298 0.9840 0.7335; 0.5298 0.4840 0.7335; 0.9573 0.9226 0.7269; 0.9573 0.4226 0.7269; 0.1817 0.8357 0.6873; 0.1817 0.3357 0.6873; 0.5835 0.7714 0.6859; 0.5835 0.2714 0.6859; 0.1203 0.5822 0.6687; 0.1203 0.0822 0.6687; 0.7546 0.1321 0.6638; 0.7546 0.6321 0.6638; 0.7111 0.9555 0.6443; 0.7111 0.4555 0.6442; 0.3488 0.0033 0.6371; 0.3488 0.5033 0.6371; 0.8973 0.8208 0.6289; 0.8973 0.3208 0.6289; 0.3043 0.7490 0.6222; 0.3043 0.2490 0.6222; 0.5356 0.6661 0.5839; 0.5356 0.1661 0.5839; 0.9404 0.0915 0.5769; 0.9404 0.5915 0.5769; 0.4865 0.4123 0.5698; 0.4865 0.9123 0.5698; 0.1353 0.4617 0.5606; 0.1353 0.9617 0.5606; 0.0623 0.7815 0.5430; 0.0623 0.2815 0.5430; 0.7131 0.8335 0.5348; 0.7131 0.3335 0.5348; 0.2605 0.1561 0.5242; 0.2605 0.6561 0.5242; 0.6631 0.5806 0.5186; 0.6631 0.0806 0.5186; 0.9008 0.4957 0.4814; 0.9008 0.9957 0.4814; 0.3034 0.9202 0.4758; 0.3034 0.4202 0.4758; 0.8507 0.2427 0.4652; 0.8507 0.7427 0.4652; 0.5016 0.2948 0.4570; 0.5016 0.7948 0.4570; 0.4286 0.6146 0.4393; 0.4286 0.1146 0.4393; 0.0774 0.1640 0.4302; 0.0774 0.6640 0.4302; 0.6235 0.9848 0.4231; 0.6235 0.4848 0.4231; 0.0283 0.9102 0.4161; 0.0283 0.4102 0.4161; 0.2594 0.8273 0.3778; 0.2594 0.3273 0.3778; 0.6665 0.7554 0.3711; 0.6665 0.2554 0.3711; 0.2150 0.5730 0.3629; 0.2150 0.0730 0.3629; 0.8528 0.1207 0.3557; 0.8528 0.6207 0.3557; 0.8091 0.9441 0.3362; 0.8091 0.4441 0.3362; 0.4436 0.9940 0.3313; 0.4436 0.4940 0.3313; 0.9802 0.8049 0.3141; 0.9802 0.3049 0.3141; 0.3820 0.7406 0.3127; 0.3820 0.2406 0.3127; 0.6065 0.1537 0.2731; 0.6065 0.6537 0.2731; 0.0340 0.0923 0.2665; 0.0340 0.5923 0.2665; 0.5864 0.9029 0.2638; 0.5864 0.4029 0.2638; 0.2291 0.4530 0.2544; 0.2291 0.9530 0.2544", "Zr": "0.2711 0.9969 0.7114; 0.2711 0.4969 0.7114; 0.8061 0.0262 0.7094; 0.8061 0.5262 0.7094; 0.2724 0.2149 0.7023; 0.2724 0.7149 0.7023; 0.8647 0.7700 0.6998; 0.8647 0.2700 0.6998; 0.6219 0.8223 0.6106; 0.6219 0.3223 0.6106; 0.1893 0.8572 0.6063; 0.1893 0.3572 0.6063; 0.6546 0.5599 0.5999; 0.6546 0.0599 0.5999; 0.2138 0.0925 0.5957; 0.2138 0.5925 0.5957; 0.9846 0.6529 0.5050; 0.9847 0.1529 0.5050; 0.5491 0.1889 0.5030; 0.5491 0.6889 0.5030; 0.0148 0.3873 0.4970; 0.0148 0.8873 0.4970; 0.5793 0.4235 0.4950; 0.5793 0.9235 0.4950; 0.3502 0.4838 0.4043; 0.3502 0.9838 0.4043; 0.9092 0.0164 0.4001; 0.9093 0.5164 0.4001; 0.3745 0.2191 0.3937; 0.3745 0.7191 0.3937; 0.9417 0.2538 0.3894; 0.9417 0.7538 0.3894; 0.6990 0.3062 0.3002; 0.6990 0.8062 0.3002; 0.2913 0.3613 0.2977; 0.2913 0.8613 0.2977; 0.7577 0.0499 0.2906; 0.7577 0.5499 0.2906; 0.2929 0.0794 0.2886; 0.2929 0.5794 0.2886"}}, "run_times": ["a crystal's r²SCAN+rVV10 relaxation in VASP, with steps from PET-MAD (12 atoms): 274 s on 16 vCPUs (AMD EPYC).", "a search of the faces with the learned potential PET-MAD, 4 runs (60 to 120 atoms): 219 to 625 s each on 16 vCPUs (AMD EPYC, Intel Xeon).", "a film's r²SCAN+rVV10 relaxation in VASP, with steps from PET-MAD (60 atoms): 709 s on 16 vCPUs (AMD EPYC).", "a film's r²SCAN+rVV10 relaxation in VASP, with steps from PET-MAD (120 atoms): 1,155 s on 32 vCPUs (Intel Xeon).", "relaxations with the learned potential PET-MAD (60 atoms): 36 s on 8 vCPUs (AMD EPYC).", "a film's single points in VASP, in r²SCAN+rVV10, r²SCAN, PBEsol and the LDA, with Bader's charges by critic2 (120 atoms): 2,633 s on 32 vCPUs (AMD EPYC).", "a film's one-shot HSE06 single point in VASP, after one in r²SCAN+rVV10 (120 atoms): 2,403 s on 32 vCPUs (Intel Xeon).", "a crystal's single points in VASP, in r²SCAN+rVV10, r²SCAN, PBEsol and the LDA, with Bader's charges by critic2 (24 atoms): 461 s on 8 vCPUs (AMD EPYC).", "a crystal's one-shot HSE06 single point in VASP, after one in r²SCAN+rVV10 (24 atoms): 325 s on 16 vCPUs (AMD EPYC).", "a crystal's single points in VASP, in r²SCAN+rVV10, r²SCAN, PBEsol and the LDA, with Bader's charges by critic2 (12 atoms): 179 s on 16 vCPUs (AMD EPYC).", "a crystal's one-shot HSE06 single point in VASP, after one in r²SCAN+rVV10 (12 atoms): 197 s on 8 vCPUs (AMD EPYC)."]}